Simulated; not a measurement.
{"formula": "Mg4AuIn3", "space_group": "P4/mmm", "property": "plasma frequency and Fermi velocity", "method": {"name": "r²SCAN", "program": "The DFT code and BoltzTraP2 26.3.1", "known_error": "In our tests on 28 metals, its plasma frequencies missed the measured ones by 13% in the median and were mostly too high, most of all in the magnets Fe and FeSn, at 1.7 and 2.6 times the measured."}, "notes": ["BoltzTraP2 interpolated the bands from 1965 irreducible k-points. The sums over the Fermi surface are at 300 K, without spin–orbit coupling. The plasma frequency is Drude's, unscreened. All electrons are taken to have one mean free path λ, which isn't calculated. Correlations that make electrons heavier are left out."], "structure": {"cell": {"a": 3.255, "c": 16.224}, "sites": [["Mg", "2g", 0, 0, 0.0992], ["Mg", "2g", 0, 0, 0.3664], ["Au", "1c", 0.5, 0.5, 0], ["In", "1d", 0.5, 0.5, 0.5], ["In", "2h", 0.5, 0.5, 0.2349]], "relaxed_in": "r²SCAN", "starting_structure": "a calculated one from the Alexandria database"}, "values": {"plasma_frequency_eV": 8.31, "rms_fermi_velocity_1e5_m_per_s": 12.5, "resistivity_times_mean_free_path_1e-16_ohm_m2": 9.52, "lowest_plasma_frequency_eV": 7.55, "highest_plasma_frequency_eV": 8.66, "resistivity_times_mean_free_path_along_best_axis_1e-16_ohm_m2": 8.99, "resistivity_times_mean_free_path_along_worst_axis_1e-16_ohm_m2": 10.8}, "ground_state": {"method": "r²SCAN", "program": "dft", "energy_above_hull_meV_per_atom": 15, "magnetic_order": "none"}, "notes_on_the_results": {"notes": ["The plasma frequency is 8.66 eV in the ab plane and 7.55 along c, with a root mean square of 8.31. On their own k-mesh, these sums have 0.37 states per eV and atom at the Fermi level.", "The resistivity times λ is 8.99 × 10⁻¹⁶ Ω m² in the ab plane and 10.8 along c, with a harmonic mean of 9.52."]}, "run_times": {"this_property": ["r²SCAN single point with band energies, 2 runs (8 atoms, 288 k-points): 15 s (bands at 56 k-points) and 21 s (bands at 128 k-points) on 4 vCPUs (AMD EPYC).", "r²SCAN single point with band energies, 7 runs (8 atoms, 288 k-points): from 6 s (bands at 304 k-points) to 25 s (bands at 1,965 k-points) on 16 vCPUs (AMD EPYC), summing to 96 s.", "BoltzTraP2, band interpolation and Boltzmann transport, 5 runs (8 atoms, 6 bands): from 9 s (56 irreducible k-points) to 31 s (1,965 irreducible k-points) on 4 vCPUs (AMD EPYC), summing to 76 s.", "Together these used 33 vCPU-minutes."]}}